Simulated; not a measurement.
{"formula": "ErZnSn2", "space_group": "P4/nmm", "property": "optical response and colour of a metal", "method": {"name": "r²SCAN", "program": "our DFT code", "known_error": "In our tests on 21 metals, its reflectance near 633 nm missed the measured one by 4 percentage points in the median, but by 19 to 28 in copper, TiN and AuAl₂, and in an earlier test by 38 in VN."}, "notes": ["The spectrum is that of independent particles, without local fields or spin–orbit coupling. The free electrons' damping isn't calculated, but taken as 0.1 eV. The transitions between bands are smeared by 0.1 eV, and their lifetimes, which would smooth peaks and dips, are left out.", "A reflectance is a flat surface's at normal incidence, and the colour is that of its mirror reflection in daylight. They and ε are means over polarisations. The film is free-standing and has that mean ε, and the sunlight is AM1.5G. The sphere is far smaller than the wavelength, and a value for a range is a mean over photon energy.", "The 4f electrons of Er are held in the core, so every transition from or to them is missing.", "The lowest plasmon is taken as the first energy at which ε₁ rises through zero with an ε₂ under 2, or under 5 if that zero is sharp. The strongest peak of energy loss can lie far higher. Over 8 eV ε₁ often grazes zero, so the plasmon can be many eV wide, and another zero could have counted. Its energy hasn't been tested against measurement.", "The remaining notes are on the crystal's structure and ground state.", "Er is calculated as trivalent, with its 4f electrons held in the core, so their moment and levels are left out. Its PAW file is pslibrary's, regenerated with an added f projector that was set by agreement with VASP.", "r²SCAN puts grey tin, the reference for Sn, about 0.1 eV per atom too far below white tin, the metal (against the real difference in Mehl et al., arXiv:2010.07168). So a metal's formation energy can be about 0.1 eV too high for each Sn atom, as our fit to measured intermetallics also finds, with a wide scatter. That changes its energy above the hull only where elemental Sn is a competing phase.", "The ground state's values with spin–orbit coupling are our DFT code's without it, plus the changes that VASP finds in r²SCAN, since our DFT code can't add it with our PAW files that hold 4f electrons in the core."], "values": {"unscreened_plasma_energy_of_free_electrons_eV": 5.38, "least_unscreened_plasma_energy_over_polarisations_eV": 4.13, "polarisation_of_plasmon_and_onset": "across c", "lowest_plasmon_eV": 14.19, "interband_onset_eV": null, "reflectance_percent": {"450 nm": 60, "550 nm": 56, "633 nm": 54, "650 nm": 54}, "permittivity_at_633_nm": {"ε1": 4.9, "ε2": 25}, "interband_ε2": {"0.5 eV": 81, "0.75 eV": 33, "1 eV": 21, "1.25 eV": 16, "1.5 eV": 18, "2 eV": 25, "3 eV": 20, "5 eV": 7.1}, "colour_CIELAB": {"L*": 80, "a*": -1, "b*": -3, "C*": 3}, "sunlight_absorbed_by_an_opaque_piece_percent": 38, "daylight_through_a_10_nm_film_percent": 16, "width_of_hyperbolic_range_eV": 0.0, "absorption_of_a_small_sphere_in_water_um2_per_um3": {"400 to 700 nm": 11, "700 to 1350 nm": 6.1}, "mean_interband_ε2_from_800_to_2500_nm": 28}, "structure": {"origin_choice": 2, "cell": {"a": 4.309, "c": 9.774}, "sites": [["Er", "2c", 0.25, 0.25, 0.2494], ["Zn", "2a", 0.75, 0.25, 0], ["Sn", "2b", 0.75, 0.25, 0.5], ["Sn", "2c", 0.25, 0.25, 0.819]], "relaxed_in": "r²SCAN", "starting_structure": "a calculated one from the Open Quantum Materials Database"}, "ground_state": {"method": "r²SCAN", "program": "our DFT code", "energy_above_hull_meV_per_atom": 31, "magnetic_order_without_4f_moments": "none"}, "notes_on_the_results": {"notes": ["The free electrons' plasma energy is 5.38 eV (5.9 across c and 4.1 along c). The plasmon is given for light polarised across c, where the crystal conducts best. That polarisation's ε₁ first rises through zero at 1.55 eV, but with an ε₂ of 18 that is too damped to count as a plasmon. The lowest zero that is sharp, or has little loss, is the plasmon at 14.19 eV.", "Up to 8 eV, the mean ε₂ of the transitions between bands has a local peak of 27 at 2.4 eV. For light polarised across c, the ε₂ of the transitions between bands is already over 1 at 0.3 eV, the lowest energy that is looked at, so no onset is given. A clear window, in which it stays under 1 just above the plasmon, is looked for only where the plasmon lies under 5 eV.", "At 633 nm, depending on the polarisation, it reflects 52% across c and 58% along c, a contrast of 6 points.", "The absorption of a small sphere of it in water has no strong, clear peak between 0.5 and 5 eV, but rises to 65 μm² per μm³ by 5 eV. The sphere's plasmon needs ε₁ near −3.5 and a small ε₂.", "From 1.26 eV to 1.55 eV, ε₁ is negative for one polarisation and positive for another, and that is the widest of several such stretches. But to count as hyperbolic it has to be larger in size than ε₂ in both, and no such range is 0.05 eV wide. Within that stretch it comes nearest at 1.35 eV, where ε is −6.7 + 17i across c and 6.1 + 16i along c."]}, "run_times": {"this_property": ["Our DFT code, r²SCAN single point with independent-particle optics (8 atoms, 294 k-points, 62 empty bands): 13 min on 4 vCPUs (AMD EPYC)."]}}